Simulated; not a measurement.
{"formula": "Sr5Au2In", "space_group": "I4/mcm", "property": "orbital make-up of the electronic states", "method": {"name": "r²SCAN, with Löwdin's projections of the states", "program": "our DFT code", "known_error": "In our tests on 61 crystals, our DFT code and VASP agreed within 0.05 eV on a centre and 1 point on a share nine times in ten, but another choice of orbitals often changes a share by 10 to 60% of itself, and typically moves a centre by 0.1 eV, or by 0.3 for an early metal's d and 0.7 for a metal's p."}, "notes": ["Our DFT code projects the states on free atoms' orbitals, made orthogonal by Löwdin's method, and our own script averages over energy, so counts and shares are approximate.", "A shell's centre is the mean energy of the middle 80% of its filled states, over all its element's atoms, and its marks are the means around their 10% and 90% points. Its count includes its share of the bonds, so a formally empty shell has one too.", "Energies are from the Fermi level, and states are counted down to −12 eV, or −17 for In 5s and In 5p. A shell may have gaps between its marks, so its centre is a mean and needn't be a level. Weight in a distant band can pull a mark far out, and the centre too.", "Densities of states are of both spins, and are converged to about 5%, except beside narrow peaks and in dips. Those at the Fermi level are averaged over about 0.1 eV, so beside a steep edge they take in its tail.", "The rest of the states lies in shells that aren't named, such as most elements' outer s, or in no orbital, as between the atoms. Most metals' empty p shells aren't projected on, so their neighbours' counts and shares take in part of that weight.", "The empty d shell of Sr is projected on for the shares, and not for the counts.", "The d shell of Sr is wide enough to take in part of the neighbours' states, so its weight at the Fermi level can be too high.", "These states are calculated without spin–orbit coupling, which would split Au 5d and In 5p."], "values": {"filled_shells": {"Au 5d": {"electrons_per_atom": 9.9, "centre_eV": -4.82, "lower_mark_eV": -5.3, "upper_mark_eV": -4.4}, "In 5s": {"electrons_per_atom": 1.7, "centre_eV": -5.2, "lower_mark_eV": -5.6, "upper_mark_eV": -3.1}, "In 5p": {"electrons_per_atom": 3.5, "centre_eV": -1.06, "lower_mark_eV": -2.0, "upper_mark_eV": -0.3}}, "states_at_the_fermi_level_per_eV_per_atom": 0.62, "mean_states_per_eV_per_atom_in_ranges_from_the_fermi_level": {"−1.5 to 0 eV": 0.55, "−0.3 to 0 eV": 0.52, "0 to 0.3 eV": 0.95, "0 to 1.5 eV": 0.84}, "shares_at_the_fermi_level_percent": {"Sr 4d": 57, "In 5p": 19, "Au 5d": 1, "the rest": 23}, "states_at_the_fermi_level_per_eV_per_atom_of_its_element": {"Sr 4d": 0.56, "Au 5d": 0.034, "In 5s": 0.016, "In 5p": 0.91}}, "structure": {"cell": {"a": 8.507, "c": 15.589}, "sites": [["Sr", "4c", 0, 0, 0], ["Sr", "16l", 0.1701, 0.6701, 0.1391], ["Au", "8h", 0.376, 0.876, 0], ["In", "4a", 0, 0, 0.25]], "relaxed_in": "r²SCAN", "starting_structure": "a calculated one from the Alexandria database"}, "ground_state": {"method": "r²SCAN", "program": "our DFT code", "energy_above_hull_meV_per_atom": 0, "magnetic_order": "none"}, "notes_on_the_results": {"notes": ["Within 1.5 eV of the Fermi level the density of states, per eV and atom and averaged over about 0.1 eV, is highest (1.42) at +0.80 eV. It stays above half of that from +0.03 to +0.97 eV. Within 1.5 eV of the Fermi level it is lowest (0.12) at +1.15 eV."]}, "run_times": {"this_property": ["Our DFT code, r²SCAN single point with density of states, 2 runs (16 atoms, 5×5×5 k-mesh, 9×9×9 k-mesh for the density of states): 39 to 40 s each on 16 vCPUs (AMD EPYC).", "Of these, the runs added for the analysis of the shells (methods run: r²SCAN) used 11 vCPU-minutes.", "Of these, the runs added for the analysis of the Fermi level (methods run: r²SCAN) used 10 vCPU-minutes.", "A calculation may also rest on runs that weren't added for it."]}}